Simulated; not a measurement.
{"formula": "SrCaRhP", "space_group": "Amm2", "property": "optical response and colour of a metal", "method": {"name": "r²SCAN", "program": "dft", "known_error": "In our tests on 21 metals, its reflectance near 633 nm missed the measured one by 4 percentage points in the median, but by 19 to 28 in copper, TiN and AuAl₂, and in an earlier test by 38 in VN."}, "notes": ["The spectrum is that of independent particles, without local fields or spin–orbit coupling. The free electrons' damping isn't calculated, but taken as 0.1 eV. The transitions between bands are smeared by 0.1 eV, and their lifetimes, which would smooth peaks and dips, are left out.", "A reflectance is a flat surface's at normal incidence, and the colour is that of its mirror reflection in daylight. They and ε are means over polarisations. The film is free-standing and has that mean ε, and the sunlight is AM1.5G. The sphere is far smaller than the wavelength, and a value for a range is a mean over photon energy. The dip is the lowest clear local minimum from 390 to 750 nm, and its place is only rough."], "caution": "Some of these results are doubtful; see the notes after them.", "values": {"unscreened_plasma_energy_of_free_electrons_eV": null, "polarisation_of_plasmon_and_onset": "none, as they are those of the mean ε", "lowest_plasmon_eV": null, "interband_onset_eV": null, "reflectance_percent": {"450 nm": 45, "550 nm": 42, "633 nm": 46, "650 nm": 46}, "permittivity_at_633_nm": {"ε1": 7.9, "ε2": 17}, "dip_in_reflectance": {"wavelength_nm": 540, "reflectance_percent": 42}, "interband_ε2": {"0.5 eV": 14, "0.75 eV": 6.2, "1 eV": 5.4, "1.25 eV": 5.8, "1.5 eV": 13, "2 eV": 17, "3 eV": 8.9, "5 eV": 5.0}, "colour_CIELAB": {"L*": 72, "a*": 2, "b*": -1, "C*": 3}, "sunlight_absorbed_by_an_opaque_piece_percent": 58, "daylight_through_a_10_nm_film_percent": 31, "width_of_hyperbolic_range_eV": 0.0, "absorption_of_a_small_sphere_in_water_um2_per_um3": {"400 to 700 nm": 18, "700 to 1350 nm": 2.9}, "mean_interband_ε2_from_800_to_2500_nm": 7.7}, "structure": {"cell": {"a": 4.444, "b": 4.521, "c": 9.647}, "sites": [["Sr", "2a", 0, 0, 0], ["Ca", "2b", 0.5, 0, 0.2938], ["Rh", "2a", 0, 0, 0.6938], ["P", "2b", 0.5, 0, 0.6119]], "relaxed_in": "r²SCAN", "starting_structure": "a calculated one from the Alexandria database"}, "ground_state": {"method": "r²SCAN", "program": "dft", "energy_above_hull_meV_per_atom": 90, "magnetic_order": "none"}, "notes_on_the_results": {"notes": ["In this method it is a semimetal, whose few free carriers depend on how the Fermi level is smeared. Their plasma energy comes out about 1.4 eV (1.8 along a, 0.9 along b and 1.1 along c), which is too rough to count as a value, and the plasmon gets none either.", "Up to 8 eV, the mean ε₂ of the transitions between bands has local peaks of 16 at 1.9 eV, 7.1 at 4.1 eV and 6.1 at 5.3 eV. It is already over 1 at 0.3 eV, the lowest energy that is looked at, so no onset is given.", "At 633 nm, depending on the polarisation, it reflects 46% along a, 51% along b and 42% along c, a contrast of 9 points.", "Between 0.5 and 5 eV, a small sphere of it in water absorbs with its most prominent peak at 3.37 eV, where its cross-section for each volume is 44 μm² per μm³ and ε is −0.23 + 6.2i for the polarisation that absorbs most. By 5 eV that cross-section has risen further, to 56. The sphere's plasmon needs ε₁ near −3.5 and a small ε₂.", "From 5.33 eV to 6.63 eV, ε₁ is negative for one polarisation and positive for another, and that is the widest of several such stretches. But to count as hyperbolic it has to be larger in size than ε₂ in both, and no such range is 0.05 eV wide. Within that stretch it comes nearest at 6.28 eV, where ε is 1.0 + 3.9i along a, 0.36 + 4.5i along b and −1.4 + 4.9i along c."]}, "run_times": {"this_property": ["r²SCAN single point with independent-particle optics (4 atoms, 640 k-points, 320-point k-mesh for the optics, 65 bands, k·p interpolation between the k-points): 45 s on 4 vCPUs (AMD EPYC)."]}}